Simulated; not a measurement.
{"formula": "Bi3CuO6", "space_group": "P2/m", "property": "quasiparticle band gap", "method": {"name": "G₀W₀ from r²SCAN with the DFT code's correction for the incomplete basis, without phonons or spin–orbit coupling, but for the values that name the coupling", "program": "The DFT code, with the basis correction from", "known_error": "In our tests on 40 compounds of Cu, G₀W₀ from r²SCAN with the basis correction and the self-energy's diagonal alone missed 26 measured band gaps by 0.3 eV on average (by 14% in the median) and by 0.8 at worst, and was too wide in 6 and too narrow in 20. It lay from 0.19 eV below to 0.78 eV above the 14 measured optical gaps, which excitons can lower, and differed from them by 7% in the median. Spin–orbit coupling was included in those tests."}, "notes": ["For the gap with spin–orbit coupling, each band edge is moved as the coupling moves it in r²SCAN.", "Coordinates of k are in the reciprocal axes of the conventional cell.", "The remaining notes are on the crystal's structure and ground state.", "r²SCAN binds monovalent Cu in oxides too weakly against divalent Cu and the metal, by about 0.1 eV for each Cu atom in our test against measurement. So it makes Cu₂O unstable against CuO and Cu, though the real one is stable."], "caution": "Some of these results are doubtful; see the notes after them.", "structure": {"cell": {"a": 3.979, "b": 5.561, "c": 6.758, "beta": 102.42}, "sites": [["Bi", "1a", 0, 0, 0], ["Bi", "2n", 0.3716, 0.5, 0.7267], ["Cu", "1c", 0, 0, 0.5], ["O", "2j", 0.5, 0.2643, 0], ["O", "4o", 0.0799, 0.233, 0.3221]], "relaxed_in": "r²SCAN", "starting_structure": "a calculated one, made by putting other elements into a structure from the Materials Project or the Crystallography Open Database and relaxing it with the learned potential PET-OMat"}, "values": {"band_gap_eV": 1.34, "gap_type": "indirect", "valence_top_at": "zone-boundary point k = (0, 0.5, 0.5)", "conduction_bottom_at": "zone-boundary point k = (0.5, 0.5, 0)", "least_direct_gap_eV": 1.48, "least_direct_gap_at": "near k = (0.5, 0.39, 0)", "numerical_error_eV": 0.25, "quasiparticle_weight_at_valence_top": 0.72, "quasiparticle_weight_at_conduction_bottom": 0.69, "gap_between_the_same_states_in_r²SCAN_eV": 0.77, "gap_between_the_same_states_with_bare_exchange_eV": 6.7, "band_gap_with_spin_orbit_eV": 1.33, "least_direct_gap_with_spin_orbit_eV": 1.46}, "ground_state": {"method": "r²SCAN", "program": "dft", "energy_above_hull_meV_per_atom": 56, "band_gap_eV": 0.73, "band_gap_with_spin_orbit_eV": 0.71, "magnetic_order": "none"}, "notes_on_the_results": {"notes": ["In r²SCAN the valence-band top is at a point near k = (0.5, 0.2, 0), where G₀W₀'s band is too near its own top to tell which is higher.", "On 96 k-points, with the screening and the empty bands cut off at 100 eV, G₀W₀'s gap is an unconverged 1.48 eV between the final edge states. Extrapolating the mesh, from 32 and 96 points, changes that by −0.01 eV. The DFT code's own correction for the incomplete basis, taken from two further runs on that finer mesh, one without it and one with it and with the program's own choice of bands and screening cutoff, changes it by −0.13 eV. The numerical error is about ±0.25 eV, mostly from the basis. The basis's share of that error isn't measured for this crystal, but is taken as 40% of the correction, and at least 0.25 eV.", "The compact d levels of Cu converge very slowly with the basis in GW, so where they form a band edge, the gap rests on the DFT code's correction for that basis, and may be off by a few tenths of an eV.", "With the coupling, r²SCAN's least direct gap is 0.78 eV. Its bands are taken not to be inverted, since the states on the gap's two sides don't exchange their weights on the elements.", "As is usual, this G₀W₀ takes only the self-energy's diagonal, and linearises the quasiparticle equation. The weights Z are from the runs without the basis correction.", "The DFT code gives the quasiparticle levels and their correction for the basis, and our own scripts extrapolate them in k-points and interpolate them onto a denser mesh of k-points.", "The remaining notes are on the crystal's structure and ground state.", "The crystal's relaxation began in space group P-1 with 10 atoms in the primitive cell, and ended within 0.03 Å of the higher symmetry of space group P2/m."]}, "run_times": {"this_property": ["G₀W₀@r²SCAN quasiparticle energies with their ground state (10 atoms, 32 k-points, 382 bands, 100 eV screening cutoff): 36 s on 4 vCPUs (AMD EPYC).", "G₀W₀@r²SCAN quasiparticle energies with their ground state (10 atoms, 96 k-points, 382 bands, 100 eV screening cutoff): 20 s on 60 vCPUs (Intel Xeon).", "r²SCAN single point with band energies, 3 runs (10 atoms): from 10 s (108 k-points, bands at 9 k-points) to 17 s (144 k-points, bands at 54 k-points) on 4 vCPUs (AMD EPYC), summing to 39 s.", "G₀W₀@r²SCAN quasiparticle energies without the basis correction, with their ground state (10 atoms, 96 k-points, 382 bands, 100 eV screening cutoff): 3.0 min on 4 vCPUs (Intel Xeon).", "G₀W₀@r²SCAN quasiparticle energies with the basis correction, with their ground state (10 atoms, 96 k-points, 253 bands, 100 eV screening cutoff): 2.7 min on 4 vCPUs (Intel Xeon).", "r²SCAN+SOC single point with band energies, 2 runs (10 atoms, 108 k-points): 14 s (bands at 9 k-points) and 17 s (with a search for the band edges over many further k-points) on 16 vCPUs (AMD EPYC).", "Together these used 56 vCPU-minutes."]}}